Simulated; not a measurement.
{"formula": "Ni2CoSb", "space_group": "P4/mmm", "property": "electric field gradients and quadrupole couplings", "method": {"name": "r²SCAN", "program": "our DFT code", "known_error": "In our tests on 74 crystals, none a known magnet or with a U, 83 quadrupole couplings lay typically 10% from the measured ones, but small ones can be far off, and in four salts with nearly degenerate d orbitals Fe's Mössbauer splittings were mostly 1.6 to 3 times too large."}, "notes": ["The gradients are for atoms at rest. Vzz is the tensor's principal value of largest size. A coupling is the size of eQVzz/h, for the isotope's tabulated quadrupole moment Q (Stone, IAEA, INDC(NDS)-0833, 2021).", "Spin–orbit coupling is left out, which can move the gradients at and beside Sb. In our tests it moved some heavy elements' by next to nothing, and Bi's in Bi₂Se₃ by over half.", "The gradient at Ni is less sure than the known error says. In our repeats of gradients over 0.3 × 10²¹ V/m² that passed our other checks, our DFT code's and VASP's sizes differed by over a quarter at 17 of 48 sites of Ni and 12 of 44 of Ir, against 4% of all others.", "The gradients are those of the magnetic state, whose order, uneven filling of the orbitals or slight distortion can give a site a gradient or an asymmetry that the structure's symmetry forbids. Where it makes a site's atoms differ, the largest is given. An NQR line leaves out the hyperfine field of that order, which would split it.", "The remaining notes are on the crystal's structure and ground state.", "r²SCAN puts the magnetic metals Cr, Fe and Co too low in energy beside many of their compounds, so one that has been made can seem unstable, most of all where that element is among its competing phases.", "r²SCAN can give a metal moments that are too large, or that the real one lacks, and can choose the wrong order."], "caution": "Some of these results are doubtful; see the notes after them.", "structure": {"cell": {"a": 3.673, "c": 3.768}, "sites": [["Ni", "2e", 0, 0.5, 0.5], ["Co", "1a", 0, 0, 0], ["Sb", "1c", 0.5, 0.5, 0]], "relaxed_in": "r²SCAN", "starting_structure": "a calculated one from the Alexandria database"}, "values": {"sites": {"Ni": {"Vzz_1e21_V_per_m2": 2.35, "asymmetry": 0.87, "isotope": "61Ni", "quadrupole_coupling_size_MHz": 9.2, "highest_NQR_line_MHz": 5.15}, "Co": {"Vzz_1e21_V_per_m2": -1.83, "asymmetry": 0.0, "isotope": "59Co", "quadrupole_coupling_size_MHz": 18.6, "highest_NQR_line_MHz": 3.99}, "Sb": {"Vzz_1e21_V_per_m2": 1.72, "asymmetry": 0.0, "Vzz_axis": "along c", "isotope": "121Sb", "quadrupole_coupling_size_MHz": 22.5, "highest_NQR_line_MHz": 6.76}}}, "ground_state": {"method": "r²SCAN", "program": "our DFT code", "energy_above_hull_meV_per_atom": 148, "magnetic_order": "ferromagnetic"}, "notes_on_the_results": {"notes": ["By Löwdin's projections, Sb's p orbital along the axis of Vzz holds 1.24 electrons, and the two across it 1.21 each on average. These counts move charge from anions to cations, so they compare only between sites with like neighbours, and to about 0.03 electron. In our tests an imbalance of under 0.2 electron followed the gradient poorly.", "At Ni and Co, a coarser mesh of k-points may change the gradient by up to a quarter, or by 0.04 × 10²¹ V/m² where it is small.", "Where the asymmetry is near 1, Vzz's sign and axis say little."]}, "run_times": {"this_property": ["Our DFT code, r²SCAN single point with electric field gradients, 2 runs (4 atoms, spin-polarised): 43 s (7,260 k-points) and 79 s (18,900 k-points) on 16 vCPUs (AMD EPYC).", "Our DFT code, r²SCAN single point (4 atoms, 3,888 k-points, spin-polarised): 2.0 min on 4 vCPUs (AMD EPYC).", "Together these used 41 vCPU-minutes."]}}